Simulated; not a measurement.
{"formula": "Mn2Se3S", "space_group": "Pm", "property": "plasma frequency and Fermi velocity", "method": {"name": "r²SCAN+rVV10", "program": "The DFT code and BoltzTraP2 26.3.1", "known_error": "In our tests on 28 metals, its plasma frequencies missed the measured ones by 13% in the median and were mostly too high, most of all in the magnets Fe and FeSn, at 1.7 and 2.6 times the measured."}, "notes": ["BoltzTraP2 interpolated the bands from 462 irreducible k-points. The sums over the Fermi surface are at 300 K, without spin–orbit coupling. The plasma frequency is Drude's, unscreened. All electrons are taken to have one mean free path λ, which isn't calculated. Correlations that make electrons heavier are left out.", "These are the figures of the magnetic order that is given, and can change much with that order.", "The remaining notes are on the crystal's structure and ground state.", "Without a U, r²SCAN+rVV10 can turn an insulating sulfide or selenide with moments into a metal, as r²SCAN did GaV₄S₈ in our tests, though most such metals had no gap in HSE06 either.", "r²SCAN+rVV10 can give a metal moments that are too large, or that the real one lacks, and can choose the wrong order.", "r²SCAN's large moments on Mn made several metals' volumes over 5% too large in our tests."], "values": {"plasma_frequency_eV": 2.04, "rms_fermi_velocity_1e5_m_per_s": 3.67, "resistivity_times_mean_free_path_1e-16_ohm_m2": 46.3, "lowest_plasma_frequency_eV": 2.0, "highest_plasma_frequency_eV": 2.09, "resistivity_times_mean_free_path_along_best_axis_1e-16_ohm_m2": 42.2, "resistivity_times_mean_free_path_along_worst_axis_1e-16_ohm_m2": 49.3, "spin_polarisation_of_current_percent": 85}, "structure": {"cell": {"a": 6.096, "b": 3.516, "c": 5.659, "beta": 89.89}, "sites": [["Mn", "1a", 0, 0, 0], ["Mn", "1b", 0.4875, 0.5, 0.0035], ["Se", "1a", 0.3278, 0, 0.2588], ["Se", "1a", 0.6595, 0, 0.7569], ["Se", "1b", 0.8257, 0.5, 0.2458], ["S", "1b", 0.1624, 0.5, 0.7825]], "relaxed_in": "r²SCAN+rVV10", "starting_structure": "a calculated one from the Open Quantum Materials Database"}, "ground_state": {"method": "r²SCAN+rVV10", "program": "dft", "energy_above_hull_meV_per_atom": 4, "magnetic_order": "ferromagnetic"}, "notes_on_the_results": {"notes": ["The plasma frequency is 2.09 eV at 6° from [101], 2.03 at 2° from [10−1] and 2.00 along b, with a root mean square of 2.04.", "The resistivity times λ is 42.2 × 10⁻¹⁶ Ω m² at 16° from c, 48.1 at 16° from the normal to the bc plane and 49.3 along b, with a harmonic mean of 46.3.", "The mean plasma frequency is 1.96 eV for the majority spin and 0.56 eV for the minority spin, which add in squares. In these sums the two spins have 0.22 and 0.02 states per eV and atom, with root-mean-square velocities of 3.70 and 3.37 × 10⁵ m/s. With one relaxation time, the current's spin polarisation is 85%, in favour of the majority spin."]}, "run_times": {"this_property": ["r²SCAN+rVV10 single point with band energies, 3 runs (6 atoms, 672 k-points, spin-polarised): from 27 s (bands at 168 k-points) to 37 s (bands at 320 k-points) on 16 vCPUs (AMD EPYC), summing to 1.7 min.", "BoltzTraP2, band interpolation and Boltzmann transport, 2 runs (6 atoms): 4 s (10 bands, 168 irreducible k-points) and 5 s (9 bands, 462 irreducible k-points) on 4 vCPUs (AMD EPYC).", "Together these used 27 vCPU-minutes."]}}